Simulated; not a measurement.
{"formula": "Ba5P3H", "space_group": "P6_3/mcm", "property": "refractive index and optical absorption", "method": {"name": "r²SCAN+rVV10 by independent particles, moved to HSE06's gap, without excitons, local fields, phonons or spin–orbit coupling", "program": "dft", "known_error": "In our tests on 54 crystals with direct gaps over 1.2 eV, it missed the refractive index measured below the gap by 3% on average, while Abbe numbers were about a quarter too high, and absorption near the edge was often only half the measured."}, "notes": ["The onsets share the error of HSE06's gap. In our tests on 150 semiconductors to which it gave 1 to 4 eV, HSE06 missed the measured gap by 0.3 eV on average, and was up to about 1 eV too narrow in ionic ones."], "caution": "Some of these results are doubtful; see the notes after them.", "structure": {"cell": {"a": 9.232, "c": 7.419}, "sites": [["Ba", "4d", "1/3", "2/3", 0], ["Ba", "6g", 0.2522, 0, 0.25], ["P", "6g", 0.6062, 0, 0.25], ["H", "2b", 0, 0, 0]], "relaxed_in": "r²SCAN+rVV10", "starting_structure": "a guess, made by putting other elements into another crystal's structure, and relaxing or resizing it with learned potentials"}, "values": {"refractive_index_at_long_wavelengths": 2.88, "electronic_permittivity": 8.27, "refractive_index_at_589_nm": 3.54, "refractive_index_at_589_nm_by_polarisation": {"across c": 3.73, "along c": 3.12}, "birefringence_at_long_wavelengths": 0.071, "birefringence_at_589_nm": 0.606, "abbe_number": null, "onset_of_direct_absorption_at_1_per_μm_eV": 1.5, "onset_above_band_gap_eV": 0.24, "onset_of_direct_absorption_at_10_per_μm_eV": 2.07, "direct_absorption_at_589_nm_per_μm": 10, "efficiency_of_an_ideal_solar_cell_0.5_μm_thick_by_direct_absorption_percent": 27.5}, "ground_state": {"method": "r²SCAN+rVV10", "program": "dft", "energy_above_hull_meV_per_atom": 0, "magnetic_order": "none"}, "notes_on_the_results": {"notes": ["Every transition is moved up by 0.28 eV, which makes the least direct gap 1.26 eV, as in HSE06. That is also its band gap.", "The transition across r²SCAN+rVV10's least direct gap, at Γ, is weak: its Kane energy 2|p|²/m is 0.76 eV, as a mean over polarisations (0.00 across c and 2.3 along c). The first transition at that point whose mean Kane energy is 1 eV or more lies 0.66 eV higher.", "Some polarisation reaches 1 per μm at 1.30 eV, and at 1.71 eV all of them do, a spread of 0.41 eV. By axis, it is first reached at 1.71 eV across c and 1.30 eV along c.", "Up to 8 eV, the mean ε₂, smoothed by 0.1 eV, has peaks of 9.4 at 2.6 eV, 10 at 3.6 eV and 7.8 at 5.8 eV.", "Light of 589 nm lies above the direct gap, so the index there is the real part of a complex one, which we haven't tested and which can change fast with the wavelength. The mean index rises by 0.2230 from 656 to 486 nm, for an Abbe number of 11.4, which doesn't count, since the crystal absorbs at or near those wavelengths.", "Sunlight (AM1.5G) offers 37.2 mA/cm² above the band gap of 1.26 eV, of which a film 500 nm thick on a mirror, with no reflection at its front, absorbs 31.2. With only the radiative loss of a perfect absorber with that gap, a film's efficiency would be 27.5%.", "The remaining notes are on the crystal's structure and ground state.", "At its size, the gap in r²SCAN+rVV10 is typically 20 to 40% too narrow, by our tests, and can be under half the real one."]}, "run_times": {"this_property": ["HSE06 single point with band energies (18 atoms, 36 k-points, bands at 1 k-point): 16 s on 32 vCPUs (AMD EPYC).", "r²SCAN+rVV10 single point with independent-particle optics (18 atoms, 80 k-points, 212 bands, k·p interpolation between the k-points): 1.9 min on 4 vCPUs (Intel Xeon).", "r²SCAN+rVV10 single point with independent-particle optics (18 atoms, 80 k-points, 1 k-point for the optics, 79 empty bands): 57 s on 4 vCPUs (Intel Xeon).", "Together these used 20 vCPU-minutes."]}}